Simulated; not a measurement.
{"title": "Ligand's swap with surface hydrogen, on Ge(100)-(2×1), with one H on each dimer atom: Hf(NEtMe)₄ swaps NEtMe for the hydrogen of Ge–H", "sort": "ligand's swap with surface hydrogen", "process": "Steps of this sort occur in area-selective deposition. These molecules and this surface are one of many combinations that were calculated for comparison, and need not be a working process.", "equation": "Ge–H* + Hf(NEtMe)₄ → Ge–NEtMe* + HfH(NEtMe)₃", "notation": "A star marks what is bound to the surface. NEtMe is ethylmethylamido.", "surface": "Ge(100)-(2×1), with one H on each dimer atom", "molecules": ["Hf(NEtMe)₄, tetrakis(ethylmethylamido)hafnium (TEMAH)"], "series": [{"series": "on several surfaces: Hf(NEtMe)₄ swaps NEtMe for the hydrogen of X–H", "what_changes": "the surface", "here": "Ge(100)-(2×1), with one H on each dimer atom"}, {"series": "on Ge(100)-(2×1), with one H on each dimer atom: HfL₄ swaps L for the hydrogen of Ge–H", "what_changes": "the ligand L", "here": "NEtMe"}], "method": {"slab": "The slab was cut from the bulk crystal, with 7 atomic layers and an H-capped back. The lowest 2 layers and their H are held. The cell has r²SCAN+rVV10's own lattice constants. For this record DFT relaxed all but the 32 held atoms of the slab's 80 (Ge₅₆H₂₄), in a periodic cell of 11.31 by 11.31 Å at 90° (1.28 nm²) that is 30 Å high.", "dft": "Plane-wave PAW DFT in our DFT code, with a cutoff of 510 eV (around which the plane waves fade out), a 2×2 mesh of k-points shifted from Γ by 0.5 and 0.5 of a step, Gaussian smearing of 0.01 eV and a dipole correction. Each gas is one molecule in a box, at the same cutoff. Structures were converged on r²SCAN+rVV10's own forces, to 0.03 eV/Å unless a doubt says otherwise, by our optimiser, in which a learned potential only chooses the next point. Each energy is then a single point with a search for lower electronic states, magnetic ones included. The values in HSE06-D3(BJ), rev-vdW-DF2, RPBE and ωB97M-V are such single points on r²SCAN+rVV10's structures, and not those methods' own minima or saddles. RPBE has no dispersion term, so can put a state that dispersion binds, as it does a large adsorbed molecule, far too high.", "search": "Paths were searched with the potential PET-MAD (PET-MAD-S 1.6, learned from r²SCAN without spin), with D3(BJ) added. From 2 choices of reacting atoms it relaxed 206 poses with the bonds half made, tried to climb from 20 of them to saddles, and drove the bonds from 52 other starts, and found 9 paths, repeats included. A second learned potential made 127 further searches for saddles and relaxed 200 poses of the adsorbed gas. 5 of the lowest paths were then tried in DFT. The record gives one that runs downhill from the gas if there is one, and otherwise the lowest, preferring those without side reactions. Each saddle has a negative curvature in DFT, and was followed down on both sides. A lower path, or another reaction altogether, may exist. Any barrier between the gas and the path's start wasn't searched for in DFT.", "zero_point_terms": "They are harmonic, from the vibrations of 18 atoms at and around the reacting bonds, with all the others held. Each is for r²SCAN+rVV10's own states, and needn't suit a method whose value is between others. None is given for a value whose free molecule isn't wholly among those atoms.", "warnings": "The optimiser's points go through the program's interface for dynamics, which can warn of a trajectory's energy whenever the search jumps to an unrelated structure. A real change of electronic state at a given structure shows against its single point, and is then listed as a doubt."}, "known_errors": ["This sort of step hasn't been checked against measurements. Where 17 of our saddles' energies from the gas were set against experiments, mostly for small molecules on silicon and metals, r²SCAN+rVV10 was off by 0.38 eV on average (70% of their mean size), and too low in 16. On the same structures the error was 0.30 eV (55%) in rev-vdW-DF2, 0.28 eV (51%) in RPBE.", "In 97 random steps of this kind, searched with one potential, a second search with twice the tries found a path more than 0.1 eV lower, or one with no barrier, in 16, where barriers averaged 0.9 eV. Three slower ones hadn't ended, and neither search can find a mechanism that wasn't among its routes.", "On our structures, mostly of non-metals, VASP's single points repeated 133 of r²SCAN+rVV10's barriers to 0.008 eV on average (1% of their mean size), and 159 reaction energies to 0.012 eV (1%). A finer k-mesh moved such values by under 0.01 eV on average (under 1%), and by 0.17 eV at most.", "Energies are electronic ones, extrapolated to no smearing, with no zero-point, thermal or entropy terms and no spin–orbit coupling. They hold for this slab and coverage, and the slab's size wasn't varied for this case."], "doubts": ["Some of these results are doubtful; see the notes after them."], "reacting_bonds": {"site_and_mechanism": "at a GeH bonded to three Ge", "bonds_to_form": ["Ge50–N96", "Hf81–H74"], "bonds_to_break": ["Ge50–H74"], "bonds_free_to_break_or_stay": ["Hf81–N96"]}, "outcome": "Two saddles were found on the path. The path's largest rise is from the adsorbed complex to the products apart.", "values": [{"quantity": "barrier", "definition": "The energy of saddle 1 less that of the adsorbed complex. It's the path's largest rise from a minimum to a later saddle. The path itself starts 0.12 eV above the latter, and no barrier between those two was calculated. In RPBE, another of the path's saddles or minima gives a larger value, which is the one given.", "eV": {"r²SCAN+rVV10": 0.98, "HSE06-D3(BJ)": 1.02, "rev-vdW-DF2": 0.91, "RPBE": 1.78, "ωB97M-V": 1.13}, "agreement": "The slab's 4 methods with dispersion span 0.22 eV, or 22% of r²SCAN+rVV10's value.", "zero_point_term_to_add_eV": {"r²SCAN+rVV10": -0.03}}, {"quantity": "saddle's energy from the gas", "definition": "The energy of saddle 1 less that of the reactants apart. It's negative where the saddle lies below the gas's level. In RPBE, another of the path's saddles or minima gives a larger value, which is the one given.", "eV": {"r²SCAN+rVV10": 0.12, "HSE06-D3(BJ)": -0.03, "rev-vdW-DF2": 0.15, "RPBE": 2.43, "ωB97M-V": 0.12}, "agreement": "The slab's 4 methods with dispersion lie on both sides of zero, and span 0.18 eV, or 150% of r²SCAN+rVV10's value. RPBE, without dispersion, has the same sign as r²SCAN+rVV10."}, {"quantity": "reverse barrier", "definition": "The energy of saddle 1 less that of the path's end. It's the largest such rise on the way back from the path's end. In RPBE, another of the path's saddles or minima gives a larger value, which is the one given.", "eV": {"r²SCAN+rVV10": 0.27, "HSE06-D3(BJ)": 0.29, "rev-vdW-DF2": 0.15, "RPBE": 0.13, "ωB97M-V": 0.59}, "agreement": "The slab's 4 methods with dispersion span 0.44 eV, or 163% of r²SCAN+rVV10's value.", "zero_point_term_to_add_eV": {"r²SCAN+rVV10": -0.03}}, {"quantity": "largest rise", "definition": "Each method's own largest rise from one state to a later one, between the reactants and the products, among the states that it calculated. In r²SCAN+rVV10 it's from the adsorbed complex to the products apart.", "eV": {"r²SCAN+rVV10": 1.64, "HSE06-D3(BJ)": 1.76, "rev-vdW-DF2": 1.52, "RPBE": 2.43, "ωB97M-V": 1.73}, "agreement": "The slab's 4 methods with dispersion span 0.24 eV, or 15% of r²SCAN+rVV10's value."}, {"quantity": "adsorption energy", "definition": "The energy of the adsorbed complex less that of the reactants apart. It's negative where the gas binds, before it reacts. Only places near the reacting sites were searched.", "eV": {"r²SCAN+rVV10": -0.86, "HSE06-D3(BJ)": -1.05, "rev-vdW-DF2": -0.76, "RPBE": 0.65, "ωB97M-V": -1.02}, "agreement": "The slab's 4 methods with dispersion agree on the sign, and span 0.29 eV, or 34% of r²SCAN+rVV10's value. RPBE, without dispersion, has the opposite sign to r²SCAN+rVV10."}, {"quantity": "reaction energy", "definition": "The energy of the products apart less that of the reactants apart. It's negative where the step releases energy. The surface after was relaxed from this path's end, and may not be in its lowest form.", "eV": {"r²SCAN+rVV10": 0.78, "HSE06-D3(BJ)": 0.71, "rev-vdW-DF2": 0.75, "RPBE": 1.04, "ωB97M-V": 0.72}, "agreement": "The slab's 4 methods with dispersion agree on the sign, and span 0.07 eV, or 9% of r²SCAN+rVV10's value. RPBE, without dispersion, has the same sign as r²SCAN+rVV10."}, {"quantity": "reaction energy before anything leaves", "definition": "The energy of the path's end less that of the reactants apart.", "eV": {"r²SCAN+rVV10": -0.15, "HSE06-D3(BJ)": -0.33, "rev-vdW-DF2": 0.0, "RPBE": 2.3, "ωB97M-V": -0.47}, "agreement": "The slab's 4 methods with dispersion span 0.47 eV, or 313% of r²SCAN+rVV10's value. RPBE, without dispersion, has the opposite sign to r²SCAN+rVV10."}, {"quantity": "desorption energy of what leaves", "definition": "The energy of the products apart less that of the path's end. It includes the surface's relaxation afterwards, and no barrier to it was searched for.", "eV": {"r²SCAN+rVV10": 0.93, "HSE06-D3(BJ)": 1.04, "rev-vdW-DF2": 0.76, "RPBE": -1.27, "ωB97M-V": 1.18}, "agreement": "The slab's 4 methods with dispersion agree on the sign, and span 0.42 eV, or 45% of r²SCAN+rVV10's value. RPBE, without dispersion, has the opposite sign to r²SCAN+rVV10."}], "rate_constants": {"about": "log₁₀ of rates in s⁻¹ over one saddle at one site, by harmonic transition-state theory. Each takes its method's energies, and r²SCAN+rVV10's quantum vibrations of the atoms that the zero-point terms cover, with those under 50 cm⁻¹ raised to that. The spread is that of the methods with dispersion. It isn't the whole error, since tunnelling, other paths, anharmonic motion and the other atoms' entropy are left out. None is given where a barrier is too low for the theory, or from a molecule that the method binds by under 3kT. They haven't been checked against measurements, and aren't rates of growth or etching.", "tables": [{"of": "From the adsorbed complex over saddle 1. The molecule can desorb instead, so this doesn't rank gases by how readily they react. In RPBE another saddle or minimum gives a larger rise, so there the step is probably slower. The products lie above this saddle, so the whole step can be far slower.", "rates": [{"celsius": 100, "log10_per_second": {"r²SCAN+rVV10": -0.4, "HSE06-D3(BJ)": -0.8, "rev-vdW-DF2": 0.6, "RPBE": null, "ωB97M-V": -2.4}, "spread_in_decades": 3.0}, {"celsius": 200, "log10_per_second": {"r²SCAN+rVV10": 2.4, "HSE06-D3(BJ)": 2.0, "rev-vdW-DF2": 3.1, "RPBE": null, "ωB97M-V": 0.8}, "spread_in_decades": 2.3}, {"celsius": 300, "log10_per_second": {"r²SCAN+rVV10": 4.2, "HSE06-D3(BJ)": 3.9, "rev-vdW-DF2": 4.8, "RPBE": null, "ωB97M-V": 2.8}, "spread_in_decades": 2.0}, {"celsius": 400, "log10_per_second": {"r²SCAN+rVV10": 5.4, "HSE06-D3(BJ)": 5.2, "rev-vdW-DF2": 6.0, "RPBE": null, "ωB97M-V": 4.3}, "spread_in_decades": 1.7}]}, {"of": "Backwards from the path's end over saddle 1. The molecule can desorb instead, so this doesn't rank gases by how readily they react. In RPBE another saddle or minimum gives a larger rise, so there the step is probably slower.", "rates": [{"celsius": 100, "log10_per_second": {"r²SCAN+rVV10": 9.9, "HSE06-D3(BJ)": 9.6, "rev-vdW-DF2": 11.6, "RPBE": null, "ωB97M-V": 5.6}, "spread_in_decades": 6.0}, {"celsius": 200, "log10_per_second": {"r²SCAN+rVV10": 10.7, "HSE06-D3(BJ)": 10.4, "rev-vdW-DF2": 12.0, "RPBE": null, "ωB97M-V": 7.3}, "spread_in_decades": 4.7}, {"celsius": 300, "log10_per_second": {"r²SCAN+rVV10": 11.2, "HSE06-D3(BJ)": 11.0, "rev-vdW-DF2": null, "RPBE": null, "ωB97M-V": 8.4}}, {"celsius": 400, "log10_per_second": {"r²SCAN+rVV10": 11.5, "HSE06-D3(BJ)": 11.3, "rev-vdW-DF2": null, "RPBE": null, "ωB97M-V": 9.1}}]}]}, "notes": ["Where two minima follow each other on the path, the saddle between them wasn't located. They can differ in conformation or in bonding.", "A separate search over sites and conformers found no product of this equation alone that lies more than 0.05 eV below this path's."], "states": {"about": "All of these are r²SCAN+rVV10's, unless a key names another method. An atom's number is its place in the cell, and a bonded neighbour is any atom within about 1.3 times the sum of the covalent radii, which at a saddle can be a mere contact. Energies count from the surface before the step, with any arriving gas far away. An imaginary wavenumber is from DFT's curvature along a direction that the optimiser's model gave, so its size is a lower limit. Stiff vibrations are the harmonic ones above 1300 cm⁻¹, of the atoms around the reacting bonds alone. Bader's charges are left out where their basins were doubtful, and on a slab with covalent bonds between like atoms, where their signs can mislead. Löwdin's are on another scale, and are too positive by the electrons that their orbitals miss, as their mean shows. A slab's gap and edges are those of the whole thin slab at its k-points, surface states and underside included, so they aren't the material's own. Those points omit Γ, so they can overstate even the slab's gap, and serve only to compare states. Where a molecule has no bound empty level, its LUMO is a state of its box. The dipole is the whole cell's, and is positive where its positive end is on top.", "in_order": [{"state": "the surface before the step", "is": "a minimum", "lengths_Å": {"Ge50–H74": 1.54}, "stiff_vibrations_per_cm": [2048, 2056], "bonded_neighbours_Å": {"Ge50": "H74 1.54, Ge42 2.45, Ge47 2.45, Ge53 2.50", "H74": "Ge50 1.54"}, "loewdin_charges_e": {"Ge50": 0.1, "H74": -0.02, "mean of all atoms": 0.03}, "gap_eV": {"r²SCAN+rVV10": 1.39, "HSE06-D3(BJ)": 1.79}, "band_edges_from_the_vacuum_eV": {"r²SCAN+rVV10": {"highest_filled": -4.93, "lowest_empty": -3.54}, "HSE06-D3(BJ)": {"highest_filled": -5.11, "lowest_empty": -3.32}}, "dipole_e_Å": -0.01}, {"state": "the arriving gas", "is": "a molecule of HfC₁₂H₃₂N₄", "lengths_Å": {"Hf81–N96": 2.03}, "bonded_neighbours_Å": {"Hf81": "N96 2.03, N84 2.04, N120 2.05, N108 2.05", "N96": "C95 1.45, C97 1.45, Hf81 2.03"}, "loewdin_charges_e": {"Hf81": 1.3, "N96": -0.44, "mean of all atoms": 0.03}, "homo_lumo_gap_eV": {"r²SCAN+rVV10": 4.32, "HSE06-D3(BJ)": 4.77}}, {"state": "the adsorbed complex", "is": "a minimum off the path, the lowest that was found with the gas whole, which may lie at another site", "energy_eV": -0.86, "lengths_Å": {"Hf81–N96": 2.04, "H89–Ge49": 3.1, "H117–Ge44": 3.11}, "bonded_neighbours_Å": {"Ge44": "Ge36 2.45, Ge51 2.45, Ge52 2.45, Ge39 2.48", "Ge49": "H73 1.53, Ge41 2.44, Ge42 2.45, Ge52 2.49", "Hf81": "N108 2.04, N96 2.04, N84 2.04, N120 2.04, C109 2.84", "H89": "C83 1.10", "N96": "C95 1.45, C97 1.45, Hf81 2.04", "H117": "C109 1.10"}, "loewdin_charges_e": {"Ge44": 0.0, "Ge49": 0.09, "Hf81": 1.28, "H89": 0.14, "N96": -0.44, "H117": 0.15, "mean of all atoms": 0.03}, "gap_eV": {"r²SCAN+rVV10": 1.38, "HSE06-D3(BJ)": 1.79}, "dipole_e_Å": 0.16}, {"state": "the path's start", "is": "a minimum", "energy_eV": -0.74, "lengths_Å": {"Ge50–N96": 3.78, "Hf81–H74": 3.32, "Ge50–H74": 1.54, "Hf81–N96": 2.04}}, {"state": "saddle 1", "is": "a saddle", "energy_eV": 0.12, "lengths_Å": {"Ge50–N96": 2.61, "Hf81–H74": 2.31, "Ge50–H74": 1.59, "Hf81–N96": 2.13}, "angles_deg": {"H74–Ge50–N96": 70, "Hf81–N96–Ge50": 94, "Ge50–H74–Hf81": 126, "N96–Hf81–H74": 70}, "imaginary_wavenumber_per_cm": 65, "bonded_neighbours_Å": {"Ge50": "H74 1.59, Ge42 2.50, Ge53 2.51, Ge47 2.58", "H74": "Ge50 1.59, Hf81 2.31", "Hf81": "N108 2.03, N120 2.03, N84 2.04, N96 2.13, H74 2.31", "N96": "C97 1.45, C95 1.46, Hf81 2.13"}, "loewdin_charges_e": {"Ge50": 0.18, "H74": -0.12, "Hf81": 1.3, "N96": -0.43, "mean of all atoms": 0.03}, "gap_eV": {"r²SCAN+rVV10": 1.24, "HSE06-D3(BJ)": 1.65}, "dipole_e_Å": 0.35}, {"state": "intermediate 1", "is": "a minimum", "energy_eV": -0.18, "lengths_Å": {"Ge50–N96": 2.05, "Hf81–H74": 2.11, "Ge50–H74": 1.78, "Hf81–N96": 2.28}}, {"state": "intermediate 2", "is": "a minimum", "energy_eV": -0.16, "lengths_Å": {"Ge50–N96": 2.03, "Hf81–H74": 2.1, "Ge50–H74": 1.78, "Hf81–N96": 2.3}}, {"state": "saddle 2", "is": "a saddle", "energy_eV": -0.03, "lengths_Å": {"Ge50–N96": 1.97, "Hf81–H74": 2.01, "Ge50–H74": 2.2, "Hf81–N96": 2.43}, "angles_deg": {"H74–Ge50–N96": 71, "Hf81–N96–Ge50": 105, "Ge50–H74–Hf81": 112, "N96–Hf81–H74": 66}, "imaginary_wavenumber_per_cm": 33, "bonded_neighbours_Å": {"Ge50": "N96 1.97, Ge42 2.48, Ge53 2.51, Ge47 2.57", "H74": "Hf81 2.01", "Hf81": "N108 2.01, N84 2.05, N120 2.06, N96 2.43, H74 2.01", "N96": "C97 1.48, C95 1.48, Ge50 1.97, Hf81 2.43"}, "loewdin_charges_e": {"Ge50": 0.34, "H74": -0.33, "Hf81": 1.24, "N96": -0.39, "mean of all atoms": 0.03}, "gap_eV": {"r²SCAN+rVV10": 1.39, "HSE06-D3(BJ)": 1.79}, "dipole_e_Å": 0.27}, {"state": "the path's end", "is": "a minimum", "energy_eV": -0.15, "lengths_Å": {"Ge50–N96": 1.94, "Hf81–H74": 1.92, "Ge50–H74": 2.93, "Hf81–N96": 2.61}, "bonded_neighbours_Å": {"Ge50": "N96 1.94, Ge42 2.47, Ge47 2.49, Ge53 2.50", "H74": "Hf81 1.92", "Hf81": "H74 1.92, N120 2.03, N108 2.05, N84 2.05, N96 2.61, C121 2.81", "N96": "C97 1.48, C95 1.49, Ge50 1.94, Hf81 2.61"}, "loewdin_charges_e": {"Ge50": 0.35, "H74": -0.36, "Hf81": 1.2, "N96": -0.4, "mean of all atoms": 0.03}, "gap_eV": {"r²SCAN+rVV10": 1.26, "HSE06-D3(BJ)": 1.8}, "dipole_e_Å": 0.17}, {"state": "the surface after the step", "is": "a minimum", "lengths_Å": {"Ge50–N96": 1.86}, "bonded_neighbours_Å": {"Ge50": "N96 1.86, Ge42 2.45, Ge47 2.48, Ge53 2.50", "N96": "C97 1.46, C95 1.46, Ge50 1.86"}, "loewdin_charges_e": {"Ge50": 0.39, "N96": -0.4, "mean of all atoms": 0.03}, "gap_eV": {"r²SCAN+rVV10": 1.36, "HSE06-D3(BJ)": 1.77}, "band_edges_from_the_vacuum_eV": {"r²SCAN+rVV10": {"highest_filled": -4.71, "lowest_empty": -3.35}, "HSE06-D3(BJ)": {"highest_filled": -4.92, "lowest_empty": -3.15}}, "dipole_e_Å": 0.12}, {"state": "the leaving gas", "is": "a molecule of HfC₉H₂₅N₃", "lengths_Å": {"Hf81–H74": 1.87}, "stiff_vibrations_per_cm": [1616], "bonded_neighbours_Å": {"H74": "Hf81 1.87", "Hf81": "H74 1.87, N108 2.01, N120 2.03, N84 2.03, C109 2.81"}, "loewdin_charges_e": {"H74": -0.37, "Hf81": 1.21, "mean of all atoms": 0.03}, "homo_lumo_gap_eV": {"r²SCAN+rVV10": 4.4, "HSE06-D3(BJ)": 5.08}}]}, "structures": {"about": "Positions in Å of the reacting groups and the atoms that hold them, with the vacuum along +z. The slab is periodic in its plane, so two bonded atoms may be printed a cell apart. The minima and saddles are r²SCAN+rVV10's.", "the path's start": "Ge42 7.16 6.98 13.98; Ge47 9.96 9.81 14.02; Ge50 9.00 7.93 15.26; Ge53 10.78 6.18 15.25; H74 8.59 8.24 16.71; Hf81 7.55 8.30 19.87; C82 9.56 4.75 19.33; C83 8.22 5.48 19.35; N84 8.05 6.41 20.46; C85 8.07 5.77 21.75; H86 10.39 5.46 19.36; H87 9.66 4.08 20.19; H88 9.65 4.15 18.42; H89 7.41 4.74 19.34; H90 8.11 6.04 18.40; H91 7.78 6.49 22.53; H92 7.36 4.93 21.80; H93 9.06 5.38 22.02; C94 9.47 11.62 19.13; C95 8.76 10.49 18.39; N96 9.10 9.14 18.84; C97 10.47 8.76 18.59; H98 10.55 11.57 19.01; H99 9.24 11.57 20.20; H100 9.14 12.59 18.76; H101 7.67 10.63 18.50; H102 8.96 10.58 17.31; H103 10.72 8.83 17.52; H104 10.62 7.72 18.90; H105 11.19 9.38 19.13; C106 4.21 6.32 18.81; C107 4.73 7.64 19.38; N108 5.88 8.21 18.70; C109 5.58 8.69 17.38; H110 4.98 5.55 18.85; H111 3.88 6.44 17.78; H112 3.34 5.98 19.39; H113 3.91 8.38 19.40; H114 4.99 7.47 20.44; H115 6.45 9.19 16.95; H116 4.75 9.42 17.40; H117 5.29 7.89 16.68; C118 5.12 10.70 21.08; C119 6.37 10.57 21.93; N120 7.24 9.50 21.49; C121 8.43 9.40 22.31; H122 4.53 11.56 21.41; H123 4.50 9.81 21.17; H124 5.37 10.84 20.03; H125 6.09 10.41 22.98; H126 6.93 11.52 21.91; H127 8.20 9.10 23.34; H128 8.98 10.36 22.36; H129 9.13 8.65 21.92", "saddle 1": "Ge42 7.23 7.01 13.96; Ge47 9.93 9.81 14.17; Ge50 9.00 7.83 15.53; Ge53 10.83 6.13 15.30; H74 8.07 7.27 16.70; Hf81 8.04 8.01 18.89; C82 10.17 4.37 19.09; C83 8.86 5.07 18.73; N84 8.48 6.15 19.62; C85 8.16 5.69 20.95; H86 10.99 5.09 19.15; H87 10.09 3.86 20.05; H88 10.42 3.62 18.34; H89 8.05 4.32 18.69; H90 8.95 5.46 17.71; H91 7.73 6.50 21.54; H92 7.43 4.87 20.92; H93 9.04 5.32 21.50; C94 9.54 11.45 18.62; C95 9.07 10.43 17.60; N96 9.53 9.05 17.77; C97 10.93 8.85 18.09; H98 10.62 11.62 18.55; H99 9.31 11.13 19.64; H100 9.05 12.41 18.44; H101 7.96 10.41 17.63; H102 9.30 10.80 16.59; H103 11.60 9.04 17.24; H104 11.08 7.80 18.37; H105 11.28 9.46 18.93; C106 4.44 6.18 18.87; C107 5.09 7.49 19.30; N108 6.07 8.04 18.38; C109 5.50 8.60 17.19; H110 5.19 5.39 18.79; H111 3.94 6.27 17.90; H112 3.69 5.87 19.60; H113 4.30 8.24 19.47; H114 5.57 7.34 20.27; H115 6.27 9.07 16.56; H116 4.76 9.38 17.42; H117 5.00 7.85 16.56; C118 6.16 10.73 20.34; C119 7.22 10.12 21.24; N120 8.05 9.12 20.59; C121 9.25 8.87 21.38; H122 5.61 11.50 20.88; H123 5.45 9.99 19.99; H124 6.62 11.20 19.46; H125 6.74 9.69 22.14; H126 7.87 10.93 21.61; H127 9.01 8.50 22.38; H128 9.85 9.78 21.49; H129 9.88 8.11 20.90", "saddle 2": "Ge42 7.13 6.97 14.08; Ge47 9.92 9.73 14.04; Ge50 8.98 7.82 15.48; Ge53 10.84 6.14 15.31; H74 8.44 6.39 17.06; Hf81 7.53 7.28 18.61; C82 9.31 3.73 19.24; C83 7.89 4.22 19.01; N84 7.59 5.50 19.63; C85 7.38 5.35 21.06; H86 10.02 4.43 18.81; H87 9.53 3.62 20.31; H88 9.47 2.75 18.78; H89 7.17 3.47 19.37; H90 7.72 4.32 17.93; H91 7.10 6.31 21.51; H92 6.56 4.64 21.26; H93 8.26 4.98 21.59; C94 7.93 10.97 18.17; C95 8.37 10.21 16.94; N96 8.77 8.80 17.18; C97 10.09 8.74 17.83; H98 8.69 10.97 18.95; H99 7.02 10.54 18.60; H100 7.72 12.00 17.90; H101 7.56 10.21 16.20; H102 9.21 10.75 16.47; H103 10.89 9.10 17.17; H104 10.32 7.71 18.10; H105 10.10 9.35 18.74; C106 3.55 5.98 18.15; C107 4.37 7.00 18.94; N108 5.56 7.50 18.27; C109 5.28 8.35 17.13; H110 4.11 5.05 18.02; H111 3.27 6.36 17.16; H112 2.63 5.75 18.68; H113 3.73 7.86 19.20; H114 4.68 6.55 19.88; H115 6.22 8.73 16.70; H116 4.68 9.22 17.41; H117 4.76 7.82 16.32; C118 5.80 9.45 20.88; C119 7.29 9.34 21.13; N120 7.98 8.38 20.29; C121 9.28 8.06 20.88; H122 5.38 10.22 21.53; H123 5.30 8.51 21.10; H124 5.57 9.72 19.85; H125 7.44 9.07 22.18; H126 7.76 10.34 21.02; H127 9.17 7.69 21.91; H128 9.95 8.93 20.92; H129 9.79 7.28 20.31", "the path's end": "Ge42 7.15 6.97 14.05; Ge47 9.96 9.79 14.01; Ge50 9.04 7.89 15.34; Ge53 10.82 6.13 15.29; H74 8.61 5.88 17.42; Hf81 7.57 6.84 18.72; C82 8.29 2.95 19.41; C83 7.05 3.81 19.14; N84 7.13 5.13 19.76; C85 6.89 5.05 21.19; H86 9.17 3.46 19.01; H87 8.44 2.78 20.47; H88 8.20 1.98 18.92; H89 6.15 3.28 19.49; H90 6.94 3.93 18.06; H91 7.01 6.03 21.65; H92 5.87 4.70 21.40; H93 7.58 4.36 21.70; C94 7.58 10.49 18.28; C95 8.18 9.95 17.00; N96 8.71 8.56 17.13; C97 10.04 8.62 17.79; H98 8.30 10.51 19.10; H99 6.72 9.89 18.58; H100 7.25 11.52 18.11; H101 7.42 9.96 16.21; H102 8.99 10.62 16.65; H103 10.78 9.16 17.19; H104 10.40 7.61 17.97; H105 9.95 9.13 18.75; C106 3.69 6.00 18.59; C107 4.52 7.16 19.11; N108 5.68 7.49 18.29; C109 5.30 8.15 17.06; H110 4.28 5.08 18.58; H111 3.31 6.18 17.58; H112 2.82 5.83 19.24; H113 3.89 8.06 19.22; H114 4.87 6.91 20.12; H115 6.18 8.35 16.44; H116 4.81 9.12 17.25; H117 4.62 7.55 16.45; C118 6.60 9.04 21.46; C119 8.08 8.71 21.37; N120 8.40 7.75 20.33; C121 9.66 7.08 20.58; H122 6.42 9.82 22.20; H123 6.02 8.16 21.75; H124 6.21 9.39 20.50; H125 8.40 8.30 22.34; H126 8.66 9.64 21.24; H127 9.65 6.56 21.54; H128 10.52 7.76 20.56; H129 9.85 6.31 19.81"}, "notes_on_the_results": {"doubts": ["In saddle 1 the molecule comes within 2.9 Å of its periodic image, so the values are those of a crowded layer."]}, "run_times": ["search for the step's paths with the learned potential PET-MAD and D3(BJ) (129 atoms): 12,196 s on 16 vCPUs (Intel Xeon).", "first guesses at the step's saddles with the learned potential PET-MAD and D3(BJ) (129 atoms): 439 s on 16 vCPUs (Intel Xeon).", "searches for saddles and their ends with a learned potential, and not DFT, 3 runs (129 atoms): 17 to 510 s each on one shared H100.", "turning groups about their bonds, with no energies: 6 s on 4 vCPUs (AMD EPYC).", "relaxations with a learned potential, and not DFT, 2 runs (91 to 129 atoms): 37 to 38 s each on one shared H100.", "checks of the proposed structures with the learned potential PET-MAD and D3(BJ), 2 runs (129 atoms): 199 to 515 s each on 8 vCPUs (AMD EPYC, Intel Xeon).", "r²SCAN+rVV10 relaxation in our DFT code, with the learned potential PET-MAD choosing the steps, 10 runs (80 to 129 atoms): 62 to 404 s each on 16 vCPUs (AMD EPYC, AMD EPYC 9755, Intel Xeon).", "r²SCAN+rVV10 single point in our DFT code, with a search for lower electronic states, 16 runs (80 to 129 atoms): 152 to 474 s each on 16 vCPUs (AMD EPYC, AMD EPYC 9755, Intel Xeon).", "r²SCAN+rVV10 relaxation of a molecule in our DFT code, with the learned potential PET-MAD choosing the steps, 2 runs (38 to 49 atoms): 59 to 136 s each on 16 vCPUs (AMD EPYC, AMD EPYC 9755).", "r²SCAN+rVV10 single point of a molecule in our DFT code, with a search for lower electronic states, 2 runs (38 to 49 atoms): 54 to 69 s each on 16 vCPUs (AMD EPYC).", "r²SCAN+rVV10 search for saddles and their ends in our DFT code, with the learned potential PET-MAD choosing the steps (129 atoms): 7,728 s on 16 vCPUs (AMD EPYC).", "search for the lowest product with the learned potential PET-MAD and D3(BJ) (129 atoms): 907 s on 16 vCPUs (AMD EPYC).", "rev-vdW-DF2 single point of a molecule in our DFT code, with a search for lower electronic states, 2 runs (38 to 49 atoms): 27 to 48 s each on 16 vCPUs (AMD EPYC).", "RPBE single point of a molecule in our DFT code, with a search for lower electronic states, 2 runs (38 to 49 atoms): 21 to 61 s each on 16 vCPUs (AMD EPYC, Intel Xeon).", "HSE06-D3(BJ) single point of a molecule in our DFT code, with a search for lower electronic states (49 atoms): 12 s on one H200.", "ωB97M-V single point of a molecule in our DFT code, with a search for lower electronic states (49 atoms): 19 s on one H200.", "HSE06-D3(BJ) single point of a molecule in our DFT code, with a search for lower electronic states (38 atoms): 72 s on 16 vCPUs (AMD EPYC).", "ωB97M-V single point of a molecule in our DFT code, with a search for lower electronic states (38 atoms): 208 s on 16 vCPUs (AMD EPYC).", "rev-vdW-DF2 single point in our DFT code, with a search for lower electronic states (80 atoms): 116 s on 16 vCPUs (Intel Xeon).", "RPBE single point in our DFT code, with a search for lower electronic states (80 atoms): 105 s on 16 vCPUs (AMD EPYC).", "HSE06-D3(BJ) single point in our DFT code, with a search for lower electronic states (80 atoms): 20 s on one H200.", "ωB97M-V single point in our DFT code, with a search for lower electronic states (80 atoms): 57 s on one H100.", "rev-vdW-DF2 single points on 5 structures in our DFT code, with a search for lower electronic states (129 atoms): 628 s on 16 vCPUs (AMD EPYC).", "RPBE single points on 5 structures in our DFT code, with a search for lower electronic states (129 atoms): 805 s on 16 vCPUs (Intel Xeon).", "HSE06-D3(BJ) single points on 5 structures in our DFT code, with a search for lower electronic states (129 atoms): 5,558 s on 16 vCPUs (AMD EPYC).", "a run of our DFT code that needed more memory (129 atoms): 4,497 s on 16 vCPUs (AMD EPYC).", "ωB97M-V single points on 5 structures in our DFT code, with a search for lower electronic states (129 atoms): 10,377 s on 32 vCPUs (AMD EPYC).", "r²SCAN+rVV10 force constants by finite differences in our DFT code, 8 runs (38 to 129 atoms): 240 to 2,711 s each on 16 vCPUs (AMD EPYC, Intel Xeon)."]}